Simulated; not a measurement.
{"formula": "Ag2S", "space_group": "Cmcm", "property": "phonon spectrum", "method": {"name": "harmonic phonons by finite displacements in r²SCAN", "program": "The DFT code for the forces and phonopy 4.13 for the interpolation, with our own scripts for the force constants and sums", "known_error": "In our tests of r²SCAN on insulators without moments, the highest optical frequency at Γ, without any longitudinal shift, was typically 1.3% from the measured one (91 crystals) and the entropy at 298 K 1.2% (62), with nine in ten within about 6 and 4%, but one soft polar mode was 30% too low."}, "notes": ["The force constants are from frozen waves at 6 distinct wavevectors, on a superlattice that is at least 8 Å across.", "The LO–TO splitting is from Born charges and ε∞ found by perturbation theory with r²SCAN.", "The optical frequencies at Γ are without the shift of the longitudinal modes.", "The sums over the modes are given whether or not the crystal survives to each temperature, and leave out anharmonicity and thermal expansion.", "An instability between the calculated wavevectors could be missed, as could a weak one to a uniform strain.", "The Debye temperature is that of a Debye spectrum with the same mean frequency, and can lie far from the usual one, which rests on the sound waves.", "The dispersion's lines are in the reciprocal axes of the conventional cell, and run from Γ up to the wave that doubles the primitive cell. A point with * is interpolated, which is least sure for the lowest branches, and can make a real mode imaginary. At ζ = 0 the longitudinal modes have their shift for that direction. On a superlattice under 10 Å across, a low mode with * can be off by half or more, as one was in our test of HfVGe. Here the interpolation may well make the lowest modes too soft.", "Wavevectors q are in the reciprocal axes of the conventional cell. After ≡ comes the shortest equivalent one.", "The remaining notes are on the crystal's structure and ground state.", "r²SCAN puts Cu's and Ag's filled d levels too high, so such a compound's gap is typically 0.6 to 1.1 eV too narrow, and can close."], "caution": "Some of these results are doubtful; see the notes after them.", "structure": {"cell": {"a": 4.761, "b": 6.962, "c": 7.379}, "sites": [["Ag", "4a", 0, 0, 0], ["Ag", "4c", 0, 0.3869, 0.25], ["S", "4c", 0, 0.775, 0.25]], "relaxed_in": "r²SCAN", "starting_structure": "a calculated one from the Materials Project"}, "values": {"has_imaginary_modes": false, "highest_frequency_cm-1": 310, "optical_frequencies_at_gamma_cm-1": [33, 34, 40, 45, 48, 49, 49, 66, 105, 220, 250, 251, 259, 275, 287], "highest_longitudinal_frequency_at_gamma_cm-1": 302, "frequencies_at_zone_boundary_cm-1": {"q = (0, 0, 1/2)": [21, 21, 24, 24, 35, 35, 44, 44, 61, 61, 80, 80, 238, 238, 251, 251, 291, 291], "q = (1, 0, 0) ≡ (0, 1, 0)": [22, 27, 29, 33, 40, 42, 44, 55, 58, 67, 71, 113, 221, 265, 273, 280, 293, 310], "q = (1/2, 1/2, 0)": [24, 27, 32, 38, 38, 40, 46, 57, 60, 105, 124, 132, 230, 238, 241, 270, 288, 301], "q = (1, 0, 1/2) ≡ (0, 1, 1/2)": [25, 25, 31, 31, 42, 42, 57, 57, 57, 57, 83, 83, 259, 259, 269, 269, 300, 300], "q = (1/2, 1/2, 1/2)": [25, 25, 32, 32, 38, 38, 58, 58, 79, 79, 127, 127, 226, 226, 266, 266, 292, 292]}, "dispersion_cm-1": {"(ζ, 0, 0)": {"ζ = 0": [0, 0, 0, 33, 35, 41, 45, 49, 49, 49, 69, 105, 220, 251, 259, 273, 275, 287], "ζ = 1/4": [17, 18, 29, 34, 43, 44, 46, 52, 55, 92, 94, 110, 230, 243, 253, 270, 287, 287], "ζ = 1/2*": [17, 24, 34, 35, 42, 43, 51, 55, 58, 105, 124, 132, 237, 239, 250, 259, 289, 297], "ζ = 3/4*": [22, 32, 33, 39, 41, 51, 53, 57, 61, 91, 95, 114, 225, 255, 260, 277, 291, 307], "ζ = 1": [22, 27, 29, 33, 40, 42, 44, 55, 58, 67, 71, 113, 221, 265, 273, 280, 293, 310]}, "(0, ζ, 0)": {"ζ = 0": [0, 0, 0, 33, 35, 41, 45, 49, 49, 49, 66, 116, 220, 250, 251, 259, 287, 293], "ζ = 1/4*": [8, 10, 32, 33, 35, 40, 44, 47, 50, 57, 64, 112, 232, 252, 253, 255, 289, 294], "ζ = 1/2*": [16, 18, 32, 37, 38, 41, 45, 52, 55, 61, 69, 108, 240, 256, 257, 263, 291, 298], "ζ = 3/4*": [21, 25, 29, 35, 38, 41, 44, 54, 59, 63, 73, 111, 227, 262, 270, 274, 292, 306], "ζ = 1": [22, 27, 29, 33, 40, 42, 44, 55, 58, 67, 71, 113, 221, 265, 273, 280, 293, 310]}, "(0, 0, ζ)": {"ζ = 0": [0, 0, 0, 33, 35, 41, 49, 49, 49, 56, 66, 105, 220, 250, 251, 259, 275, 302], "ζ = 1/8*": [5, 6, 12, 33, 35, 38, 46, 49, 51, 59, 65, 103, 221, 250, 251, 257, 277, 301], "ζ = 1/4*": [11, 12, 20, 34, 34, 35, 41, 48, 54, 64, 64, 97, 225, 250, 251, 252, 281, 299], "ζ = 3/8*": [16, 18, 24, 29, 34, 36, 40, 47, 58, 63, 71, 89, 231, 246, 250, 251, 286, 296], "ζ = 1/2": [21, 21, 24, 24, 35, 35, 44, 44, 61, 61, 80, 80, 238, 238, 251, 251, 291, 291]}}, "density_of_states": {"bin_width_cm-1": 20, "percent_of_modes": [2, 24, 21, 7, 5, 5, 2, 0, 0, 0, 0, 6, 10, 7, 10, 2]}, "mean_frequency_cm-1": 124, "mean_frequency_by_element_cm-1": {"Ag": 71, "S": 231}, "debye_temperature_of_the_mean_frequency_K": 239, "widest_gap_cm-1": 88, "branch_groups": [{"branches": 12, "range_cm-1": [0, 132], "kinetic_energy_percent": {"Ag": 92}}, {"branches": 6, "range_cm-1": [220, 310], "kinetic_energy_percent": {"S": 84, "Ag": 16}}], "zero_point_energy_meV_per_atom": 23.1, "vibrational_free_energy_meV_per_atom": {"50 K": 20, "100 K": 10, "200 K": -23, "298 K": -68, "600 K": -248, "1000 K": -546}, "vibrational_entropy_J_per_K_mol_atoms": {"50 K": 13.4, "100 K": 24.4, "200 K": 38.8, "298 K": 48.1, "600 K": 65.1, "1000 K": 77.7}, "isochoric_heat_capacity_J_per_K_mol_atoms": {"50 K": 13.6, "100 K": 18.5, "200 K": 22.6, "298 K": 23.8, "600 K": 24.6, "1000 K": 24.8}, "isochoric_specific_heat_at_298_K_J_per_g_K": 0.288, "mean_on_site_force_constant_N_per_m": {"Ag": 60, "S": 112}, "rms_displacement_along_one_axis_at_298_K_Å": null, "rms_displacement_along_one_axis_at_0_K_Å": null, "rms_displacement_by_axis_at_298_K_Å": null}, "measured": ["Measured on Ag2S (α, monoclinic, P21/c): Debye temperature 70 K.", "Measured on Ag2S (P21/c): heat capacity 76.233 J/(mol K) (298.15 K).", "Measured on Ag2S (alpha, orthorhombic, P21/c): heat capacity 76.53 J/(mol K), or 25.51 J/(K·mol of atoms) (298 K).", "Measured on Ag2S (β): standard entropy 50.07 J/(K·mol of atoms) (298 K).", "Measured on Ag2S (rhombic, P21/c): standard entropy 34.8 cal/(mol K) (298 K).", "Measured on Ag2S (α): standard entropy 144 J/(mol K), or 48 J/(K·mol of atoms) (298.15 K)."], "ground_state": {"method": "r²SCAN", "program": "dft", "energy_above_hull_meV_per_atom": 0, "magnetic_order": "none"}, "notes_on_the_results": {"notes": ["No mode is imaginary at the wavevectors that were calculated. Between them the interpolation dips to 10i cm⁻¹ in a few modes, which is probably its own error. Calculated directly at q = (1/4, 0, 0), where it gave 7i, the lowest mode is 17 cm⁻¹.", "The zone's boundary is listed only where a wave doubles the cell. The softest mode there has 86% of its kinetic energy on Ag and 14% on S, and moves the atoms mostly along b.", "The displacements are unsettled and may be far off, and the sums at 50 to 200 K are less sure than the rest, since they rest on the longest waves, which the interpolation makes too soft.", "The remaining notes are on the crystal's structure and ground state.", "The crystal's relaxation began in space group P2_1/c with 12 atoms in the primitive cell, and ended within 0.03 Å of the higher symmetry of space group Cmcm.", "Only estimates put some other structures of this formula higher, so one may still be lower. They rest partly on a stored DFT result in the DFT code's r²SCAN+rVV10, shifted by a fit to the scale of the DFT code's r²SCAN, and partly on a structure that a learned potential relaxed, and DFT didn't."]}, "run_times": {"this_property": ["r²SCAN single point, 10 runs (6 atoms): from 8 s (288 k-points) to 26 s (256 k-points) on 4 vCPUs, summing to 3.0 min.", "r²SCAN single point, 25 runs: from 7 s (12 atoms, 128 k-points) to 1.9 min (48 atoms, 36 k-points) on 16 vCPUs, summing to 12 min.", "r²SCAN DFPT permittivity and Born charges with their ground state (6 atoms, 144 k-points, 600-point k-mesh for the density and further k-points of its own for the field's response): 35 s on 16 vCPUs (AMD EPYC).", "phonopy, phonon spectrum and thermal properties from given force constants (6 atoms): 2 s on 4 vCPUs (AMD EPYC).", "phonopy, phonon density of states from given force constants (6 atoms): 2 s on 4 vCPUs (AMD EPYC).", "phonopy, phonon dispersion from given force constants (6 atoms): 1 s on 4 vCPUs (AMD EPYC).", "Together these used 3.5 vCPU-hours."]}}